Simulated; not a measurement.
{"formula": "MnPS3", "space_group": "C2/m", "property": "altermagnetism and spin splitting", "method": {"name": "r²SCAN+rVV10", "program": "dft", "known_error": "Its classing of a given order agreed with a second analysis for all 137 antiferromagnets in our tests, so it is as sure as the calculated order and structure."}, "notes": ["The remaining notes are on the crystal's structure and ground state.", "Without a U, the gap in r²SCAN+rVV10 of a compound with moments on an open d shell can be several times too narrow.", "r²SCAN+rVV10 can choose the wrong magnetic order, or give one to a crystal that really has none."], "structure": {"cell": {"a": 6.03, "b": 10.449, "c": 6.781, "beta": 107.02}, "sites": [["Mn", "4g", 0, 0.1673, 0], ["P", "4i", 0.4438, 0, 0.8305], ["S", "4i", 0.2558, 0, 0.248], ["S", "8j", 0.2449, 0.3373, 0.2497]], "relaxed_in": "r²SCAN+rVV10", "starting_structure": "a calculated one from the Materials Project"}, "values": {"is_altermagnet": false, "largest_spin_moment_within_a_sphere_μB": 4.33}, "measured": ["Measured: ordered moment 4.43 μB (for Mn, by neutron diffraction).", "Measured: ordered moment 4.43 μB (monoclinic layered, antiferromagnetic, for Mn, neutron powder diffraction)."], "ground_state": {"method": "r²SCAN+rVV10", "program": "dft", "energy_above_hull_meV_per_atom": 0, "magnetic_order": "antiferromagnetic"}, "notes_on_the_results": {"notes": ["In the calculated order, spins are opposed in all of the Mn–Mn pairs at 3.47 Å and in all at 3.50 Å. The real crystal's pattern can be another.", "It isn't an altermagnet, since an inversion takes one spin's atoms to the other's, which makes the two spins' bands the same at every k-point. None of the orders that were searched is one."]}}